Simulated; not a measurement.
{"formula": "Ca3Ga2Si3O12", "space_group": "Ia-3d", "property": "vacancy", "of": {"defect": "O vacancy", "charge": 0}, "method": {"name": "r²SCAN supercell, relaxed in a fixed cell", "program": "dft", "known_error": "In 25 pure metals the vacancy's energy was 0.3 eV from the measured one on average and up to 1.1 eV off, and O's in twelve oxides 0.8 eV and up to 1.9; no alloy or metallic compound was checked, and of magnetic compounds only two oxides, whose O vacancies were 0.3 and 0.9 eV too high."}, "notes": ["It is in a supercell of 80 atoms that repeats every 10.4 Å.", "In the compound the chemical potential of O is at most its element's, and wherever it is lower, the vacancy costs less by as much.", "Only the neutral defect was calculated, though in a crystal with a gap a charged one may cost less.", "The remaining notes are on the crystal's structure and ground state.", "The gap in r²SCAN is typically 20 to 30% too narrow, by our tests."], "values": {"formation_energy_with_its_atom_put_in_its_element_eV": 6.25, "the_same_with_no_atom_moved_eV": 6.42, "element_as": "O₂ molecules", "change_of_net_moment_muB": 0.0}, "structure": {"cell": {"a": 11.982}, "sites": [["Ca", "24c", 0.125, 0, 0.25], ["Ga", "16a", 0, 0, 0], ["Si", "24d", 0.375, 0, 0.25], ["O", "96h", 0.0388, 0.0477, 0.6542]], "relaxed_in": "r²SCAN", "starting_structure": "a calculated one from the Materials Project"}, "ground_state": {"method": "r²SCAN", "program": "dft", "energy_above_hull_meV_per_atom": 0, "magnetic_order": "none"}, "notes_on_the_results": {"notes": ["Relaxing moves the nearest atom, Si, by 0.12 Å inwards.", "The crystal's gap in r²SCAN is 5.29 eV, and the vacancy leaves 2.0 electrons in it, about 1.9 eV above the valence band.", "A learned potential (PET-OMat) gave DFT its first guess, and found no other low minimum by pushing the atoms around this vacancy."]}, "run_times": {"this_property": ["The learned potential PET-OMat, relaxations of a supercell with a vacancy (79 atoms, 1 defect position): 61 s on 16 vCPUs (AMD EPYC).", "r²SCAN relaxation in a fixed cell, 2 runs (2×2×2 k-mesh): 25 s (79 atoms, 5 steps) and 54 s (80 atoms, 4 steps) on 16 vCPUs (Intel Xeon).", "r²SCAN single point, 4 runs (79 atoms): from 17 s (2×2×2 k-mesh) to 47 s (2×2×2 k-mesh, spin-polarised) on 16 vCPUs (Intel Xeon), summing to 2.2 min.", "r²SCAN single point, 2 runs (80 atoms): 23 s (3×3×3 k-mesh) and 32 s (2×2×2 k-mesh) on 4 vCPUs (Intel Xeon).", "Together these used 76 vCPU-minutes.", "Its runs, timed or not, include those on the perfect crystal, but not any shared ones behind its element's energy."]}}